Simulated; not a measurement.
{"formula": "ZrPdPt", "space_group": "Cmcm", "property": "relaxed structure and formation energy", "method": {"name": "r²SCAN", "program": "our DFT code", "known_error": "On alloys and other crystals with few anions or none in our tests, it missed measured formation enthalpies by 0.05 eV per atom and volumes by 1.5% on average. Its competing phases and elements may have used any of our builds. Put on one zero, their energies agreed within 0.13 meV per atom in nine of ten, but about one magnetic run in fifty ended in another state."}, "notes": ["A learned potential took the relaxation's first steps, and DFT finished it. No distortion of lower symmetry was looked for, except any that an order of spins or orbitals brings, so the crystal may be unstable against one.", "The values with spin–orbit coupling rest on a further run, with no atom moved. All the others leave it out. In our tests on six compounds, our DFT code and VASP differed by 0.01 eV per atom on average in the coupling's effect on the formation energy.", "The hull is built from a list of measured and predicted phases of these elements, in the same method. Most of those were relaxed by a learned potential and then loosely by DFT, which in a few left the potential's cell as it was.", "In our tests the cohesive energies of 22 transition metals missed by 0.4 eV per atom on average, and a compound carries its elements' errors in proportion.", "The states at the Fermi level are averaged over about 0.1 eV.", "The formation energy is relative to ω-Zr (lower in r²SCAN than its usual form), fcc Pd (ferromagnetic in r²SCAN, unlike the real metal; the moments lower that metal by about 10 meV per Pd atom) and fcc Pt.", "Our list of phases has no other structure of this formula, so none was compared."], "structure": {"cell": {"a": 4.407, "b": 8.752, "c": 5.432}, "sites": [["Zr", "4c", 0, 0.305, 0.25], ["Pd", "4a", 0, 0, 0], ["Pt", "4c", 0, 0.6222, 0.25]], "relaxed_in": "r²SCAN", "before_relaxation": {"source": "a calculated one from the Alexandria database", "space_group": "Cmcm", "cell": {"a": 4.449, "b": 8.757, "c": 5.49}, "sites": [["Zr", "4c", 0, 0.3059, 0.25], ["Pd", "4a", 0, 0, 0], ["Pt", "4c", 0, 0.6238, 0.25]]}}, "values": {"formation_energy_eV_per_atom": -0.992, "energy_above_hull_meV_per_atom": 43, "cohesive_energy_eV_per_atom": 6.15, "band_gap_eV": 0.0, "states_at_fermi_level_per_eV_per_atom": 0.51, "unenhanced_sommerfeld_coefficient_mJ_per_K2_per_mol_of_atoms": 1.21, "density_g_per_cm3": 12.45, "volume_Å3_per_atom": 17.46, "magnetic_order": "none", "formation_energy_with_spin_orbit_eV_per_atom": -0.979, "band_gap_with_spin_orbit_eV": 0.0, "states_at_fermi_level_with_spin_orbit_per_eV_per_atom": 0.52, "dimensions_of_bonding": 3, "is_polar": false, "nearest_neighbours_Å": {"Pd–Pd": 2.72, "Zr–Pt": 2.72}, "neighbours": {"Zr": "5 Pt (2 at 2.72, 1 at 2.78 and 2 at 2.79 Å), 6 Pd (2 at 2.99 and 4 at 3.10 Å) and 4 Zr at 3.63 Å", "Pd": "2 Pd at 2.72 Å, 4 Pt at 2.80 Å and 6 Zr (2 at 2.99 and 4 at 3.10 Å)", "Pt": "5 Zr (2 at 2.72, 1 at 2.78 and 2 at 2.79 Å) and 4 Pd at 2.80 Å"}, "shortest_distances_of_other_pairs_Å": {"Pt–Pt": 3.46}, "lowest_mixture_of_other_formulas": [{"formula": "Zr7Pt10", "space_group": "Cmce", "share_of_atoms": 0.515, "formation_energy_eV_per_atom": -1.187, "structure_is_from": "the Materials Project"}, {"formula": "ZrPd3", "space_group": "P6_3/mmc", "share_of_atoms": 0.364, "formation_energy_eV_per_atom": -0.847, "structure_is_from": "the Materials Project"}, {"formula": "ZrPd2Pt", "space_group": "Cmcm", "share_of_atoms": 0.121, "formation_energy_eV_per_atom": -0.946, "structure_is_from": "OQMD"}], "energy_above_that_mixture_meV_per_atom": 43}, "notes_on_the_results": {"notes": ["No lower state came from starting with parallel or opposed spins."]}, "run_times": {"relaxation_and_ground_state": ["The learned potential PET-MAD, first guess at the structure, which DFT may not use (6 atoms): 13 s on 4 vCPUs (AMD EPYC).", "Our DFT code, r²SCAN single point, 10 runs: from 7 s (6 atoms, 384 k-points, light settings) to 28 s (12 atoms, 150 k-points, spin-polarised, light settings) on 4 vCPUs (AMD EPYC), summing to 2.5 min.", "Our DFT code, r²SCAN single point, 2 runs (12 atoms, 192 k-points, spin-polarised, light settings): 13 to 15 s each on 16 vCPUs (AMD EPYC).", "Our DFT code, r²SCAN relaxation (6 atoms, 480 k-points, 6 steps): 10 s on 16 vCPUs (AMD EPYC).", "Our DFT code, r²SCAN single point with band energies (6 atoms, 480 k-points, bands at 333 k-points): 6 s on 16 vCPUs (AMD EPYC).", "Our DFT code, r²SCAN single point with density of states (6 atoms, 300 k-points, 2,400-point k-mesh for the density of states): 11 s on 16 vCPUs (AMD EPYC).", "Our DFT code, r²SCAN+SOC single point with density of states (6 atoms, 300 k-points, 2,400-point k-mesh for the density of states): 25 s on 16 vCPUs (AMD EPYC).", "Together these used 32 vCPU-minutes."]}}